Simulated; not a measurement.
{"formula": "LuVO3", "space_group": "Pnma", "property": "surface energy and band edges", "of": {"face": "(1 0 0)", "termination": "2 O, with Lu at 0.63 Å beneath it as cut"}, "method": {"name": "r²SCAN+U (U = 1 eV on V) on a slab, with HSE06 for the band edges that are marked so", "program": "dft", "known_error": "Magnets with a gap are untested, and on ten faces of other crystals ionisation energies were on average 0.8 eV too low in r²SCAN and 0.4 eV off in HSE06, and up to 1.7 and 1.1 too low. No slab in those tests had a U."}, "notes": ["The slab was started in the crystal's magnetic order, and no other was tried at the face.", "The moments are sizes, for each element's outermost atoms, however deep those lie. Each is within a sphere whose radius is about 0.4 of its atom's shortest bond, so a change in that bond at the face changes the value by that alone.", "The cut breaks 15.4 Lu–O (2.25 to 2.46 Å) and 10.3 V–O (2.08 Å) bonds per nm², for the two new faces together.", "In the slab's middle, the orbitals that have a U started from the crystal's own filling. Near its faces they went on from a thinner slab's, which had started from that too. The free atoms were slightly shaken. The outer ions' other fillings weren't searched, and one may lie lower.", "The slab is bare and stoichiometric. A learned potential (PET-OMat) chose its cut and starting positions, from which r²SCAN+U relaxed it, with its middle held. A reconstruction may have been missed.", "The remaining notes are on the crystal's structure and ground state.", "In our tests on oxides, the gap in r²SCAN with a U missed measured ones by 0.5 eV on average, and was about as often too wide as too narrow.", "r²SCAN+U can choose the wrong magnetic order, or give one to a crystal that really has none."], "caution": "Some of these results are doubtful; see the notes after them.", "values": {"surface_energy_J_per_m2": 1.6, "ionisation_energy_eV": 4.21, "electron_affinity_eV": 3.18, "ionisation_energy_hse06_eV": 4.99, "electron_affinity_hse06_eV": 2.51, "gap_at_face_eV": 1.03, "tensile_surface_stress_averaged_over_directions_N_per_m": 0.2, "outer_atoms_move_out_from_slab_middle_A": {"O": -0.2}, "moment_within_spheres_of_topmost_atoms_μB": {"V": 1.44}, "their_moment_within_spheres_in_the_crystal_μB": {"V": 1.52}}, "structure": {"cell": {"a": 5.634, "b": 7.479, "c": 5.195}, "sites": [["Lu", "4c", 0.0737, 0.25, 0.4784], ["V", "4a", 0, 0, 0], ["O", "4c", 0.4494, 0.25, 0.6252], ["O", "8d", 0.1863, 0.5617, 0.6912]], "relaxed_in": "r²SCAN+U (U = 1 eV on V)", "starting_structure": "a calculated one from the Materials Project", "slab": {"atoms": 60, "thickness_A": 16.9, "surface_cell": {"a": 5.2, "b": 7.48, "gamma": 90.0}}}, "ground_state": {"method": "r²SCAN+U", "program": "dft", "energy_above_hull_meV_per_atom": 0, "magnetic_order": "ferromagnetic"}, "notes_on_the_results": {"notes": ["In HSE06 the crystal and the slab may have their open shells in different states, so its band edges are less sure."]}, "run_times": {"this_property": ["The learned potential PET-OMat, first guess at the structure, which DFT may not use (20 atoms): 8 s on 4 vCPUs (AMD EPYC).", "The learned potential PET-OMat, screening and relaxations of candidate slabs, 4 runs: from 83 s (at most 96 atoms, 1 face) to 7.4 min (at most 178 atoms, 5 faces) on 16 vCPUs, summing to 15 min.", "r²SCAN+U relaxation in a fixed cell, with its SCF unconverged (80 atoms, 6 k-points, spin-polarised, cell with vacuum): 25 min on 16 vCPUs (AMD EPYC).", "r²SCAN+U relaxation in a fixed cell (80 atoms, 6 k-points, spin-polarised, cell with vacuum, 6 steps): 2.0 h on 32 vCPUs (AMD EPYC).", "r²SCAN+U relaxation in a fixed cell, 6 runs (spin-polarised): from 1.7 min (20 atoms, 54 k-points, 4 steps) to 30 min (40 atoms, 12 k-points, cell with vacuum, 10 steps) on 16 vCPUs (AMD EPYC), summing to 64 min.", "r²SCAN+U single point, 3 runs (20 atoms, spin-polarised): from 82 s (60 k-points) to 2.1 min (54 k-points) on 4 vCPUs (Intel Xeon), summing to 5.4 min.", "r²SCAN+U single point, 8 runs (spin-polarised): from 28 s (20 atoms, 150 k-points) to 11 min (80 atoms, 12 k-points, cell with vacuum) on 16 vCPUs (AMD EPYC), summing to 30 min.", "r²SCAN+U single point, 2 runs (60 atoms, spin-polarised, cell with vacuum): 27 min (16 k-points) and 27 min (110 k-points) on 32 vCPUs (AMD EPYC).", "r²SCAN+U single point with band energies (60 atoms, 12 k-points, bands at 29 k-points, spin-polarised, cell with vacuum): 11 min on 16 vCPUs (AMD EPYC).", "r²SCAN+U single point with band energies (20 atoms, 32 k-points, bands at 1 k-point, spin-polarised): 66 s on 4 vCPUs (Intel Xeon).", "HSE06 single point with band energies (20 atoms, 32 k-points, bands at 5 k-points, spin-polarised): 3.6 min on 16 vCPUs (AMD EPYC).", "HSE06 single point (40 atoms, 6 k-points, spin-polarised, cell with vacuum): 48 min on 16 vCPUs (AMD EPYC).", "Together these used 145 vCPU-hours.", "These runs were for 4 cuts of its faces together."]}}